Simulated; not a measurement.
{"formula": "NdRu2P2", "space_group": "I4/mmm", "property": "relaxed structure and formation energy", "method": {"name": "r²SCAN", "program": "our DFT code", "known_error": "On compounds of trivalent lanthanides with 4f in the core in our tests, it missed measured volumes by 1.5% and five formation enthalpies by 0.1 eV per atom on average. Its competing phases and elements may have used any of our builds. Put on one zero, their energies agreed within 0.13 meV per atom in nine of ten, but about one magnetic run in fifty ended in another state."}, "notes": ["A learned potential took the relaxation's first steps, and DFT finished it. No distortion of lower symmetry was looked for, except any that an order of spins or orbitals brings, so the crystal may be unstable against one.", "The hull is built from a list of measured and predicted phases of these elements, in the same method. Most of those were relaxed by a learned potential and then loosely by DFT, which in a few left the potential's cell as it was.", "The states at the Fermi level are averaged over about 0.1 eV.", "The formation energy is relative to double hcp Nd, hcp Ru and black P (measured enthalpies usually start from red P or else from white P, which lies higher).", "Our list of phases has no other structure of this formula, so none was compared.", "Nd is calculated as trivalent, with its 4f electrons held in the core, so their moment and levels are left out. Its PAW file is pslibrary's, regenerated with an added f projector that was set by agreement with VASP.", "Holding 4f in the core leaves false steps in formation energy from one lanthanide to the next. The energy above the hull mostly cancels these steps. A frozen 4f shell overstates the lanthanides' contraction."], "values": {"formation_energy_eV_per_atom": -1.117, "energy_above_hull_meV_per_atom": 0, "band_gap_eV": 0.0, "states_at_fermi_level_per_eV_per_atom": 0.38, "unenhanced_sommerfeld_coefficient_mJ_per_K2_per_mol_of_atoms": 0.88, "density_g_per_cm3": 8.03, "volume_Å3_per_atom": 16.89, "magnetic_order_without_4f_moments": "none", "dimensions_of_bonding": 3, "is_polar": false, "nearest_neighbours_Å": {"Ru–P": 2.32, "Nd–P": 3.19}, "neighbours": {"Nd": "8 P at 3.19 Å and 8 Ru at 3.29 Å [distorted NdP₈ cube; 2 more P at 3.76 Å]", "Ru": "4 P at 2.32 Å, 4 Ru at 2.85 Å and 4 Nd at 3.29 Å [RuP₄ tetrahedron, angles 104 to 120°]", "P": "4 Ru at 2.32 Å and 4 Nd at 3.19 Å"}, "lowest_mixture_of_other_formulas": [{"formula": "Nd5Ru19P12", "space_group": "P-62m", "share_of_atoms": 0.697, "formation_energy_eV_per_atom": -0.904, "structure_is_from": "the Materials Project"}, {"formula": "NdP", "space_group": "Fm-3m", "share_of_atoms": 0.206, "formation_energy_eV_per_atom": -1.793, "structure_is_from": "the Materials Project"}, {"formula": "RuP2", "space_group": "Pnnm", "share_of_atoms": 0.097, "formation_energy_eV_per_atom": -0.69, "structure_is_from": "the Materials Project"}], "energy_above_that_mixture_meV_per_atom": -51}, "structure": {"cell": {"a": 4.027, "c": 10.419}, "sites": [["Nd", "2a", 0, 0, 0], ["Ru", "4d", 0, 0.5, 0.25], ["P", "4e", 0, 0, 0.3611]], "relaxed_in": "r²SCAN", "before_relaxation": {"source": "a calculated one from the Materials Project", "space_group": "I4/mmm", "cell": {"a": 4.038, "c": 10.281}, "sites": [["Nd", "2a", 0, 0, 0], ["Ru", "4d", 0, 0.5, 0.25], ["P", "4e", 0, 0, 0.3627]]}}, "notes_on_the_results": {"notes": ["Through its 8 P, Nd shares faces with 4 Nd, edges with 4 Nd and 8 Ru, and corners with 16 Ru. Through its 4 P, Ru shares edges with 4 Nd and 4 Ru, and corners with 8 Nd and 4 Ru (Ru–P–Ru 120°).", "The relaxed crystal is itself among the listed phases, one from the Materials Project, and the Materials Project or the COD lists a sample in its space group.", "No lower state came from starting with parallel spins."]}, "run_times": {"relaxation_and_ground_state": ["The learned potential PET-OMat, first guess at the structure, which DFT may not use (5 atoms): 10 s on 4 vCPUs (Intel Xeon).", "Our DFT code, r²SCAN single point, 5 runs (5 atoms): from 5 s (400 k-points, light settings) to 8 s (1,125 k-points) on 4 vCPUs (AMD EPYC), summing to 32 s.", "Our DFT code, r²SCAN relaxation, 2 runs (5 atoms): 12 s (1,125 k-points, 7 steps) and 18 s (512 k-points, 8 steps) on 4 vCPUs (AMD EPYC).", "Our DFT code, r²SCAN single point with band energies (5 atoms, 512 k-points, bands at 284 k-points): 13 s on 4 vCPUs (AMD EPYC).", "Together these used 5.7 vCPU-minutes."]}}